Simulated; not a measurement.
{"formula": "Fe7C3", "space_group": "P6_3mc", "property": "surface energy and work function", "of": {"face": "(1 0 -1 1)", "terminations": ["3 Fe, with Fe2C2 at 0.14 Å beneath it as cut", "C, with Fe at 0.20 Å beneath it as cut"]}, "method": {"name": "r²SCAN on a slab", "program": "dft", "known_error": "In our r²SCAN tests on four faces of Fe and Ni, work functions were 0.25 to 1.0 eV too low, and Fe's mean surface energy matched measurement; other magnets' are untested."}, "notes": ["The slab was started in the crystal's magnetic order, and no other was tried at the face.", "The surface stress is rough: in our test on one face of a metal, it went from 0.8 to 1.9 N/m with the mesh and the thickness.", "The moments are sizes, for each element's outermost atoms, however deep those lie. Each is within a sphere whose radius is about 0.4 of its atom's shortest bond, so a change in that bond at the face changes the value by that alone.", "The cut breaks 55.0 Fe–Fe (2.49 to 2.69 Å) and 21.6 Fe–C (1.93 to 2.44 Å) bonds per nm², for the two new faces together.", "The slab's two sides differ, so its energy and stress are their means, and any pair of numbers is in the order of the terminations.", "The slab is bare and stoichiometric. A learned potential (PET-OMat) chose its cut and starting positions, from which r²SCAN relaxed it, with its middle held. A reconstruction may have been missed, and no other thickness was tried.", "The remaining notes are on the crystal's structure and ground state.", "A real form can lie above another if it is made at high pressure or temperature. DFT can also misrank two forms, as r²SCAN puts rutile above anatase, and hcp Co above bcc.", "r²SCAN puts the magnetic metals Cr, Fe and Co too low in energy beside many of their compounds, so one that has been made can seem unstable, most of all where that element is among its competing phases.", "r²SCAN can give a metal moments that are too large, or that the real one lacks, and can choose the wrong order."], "caution": "The crystal's structure or ground state is in some doubt; see the notes after the results.", "values": {"mean_surface_energy_J_per_m2": 2.15, "work_function_eV": [4.1, 4.22], "mean_tensile_surface_stress_averaged_over_directions_N_per_m": 1.5, "outer_atoms_move_out_from_slab_middle_A": [{"Fe": {"least": -0.18, "greatest": -0.04}}, {"C": -0.39}], "moment_within_spheres_of_topmost_atoms_μB": [{"Fe": 2.48}, {"Fe": 3.13}], "their_moment_within_spheres_in_the_crystal_μB": [{"Fe": {"least": 1.85, "greatest": 2.41}}, {"Fe": 2.41}]}, "structure": {"cell": {"a": 6.839, "c": 4.508}, "sites": [["Fe", "2b", "1/3", "2/3", 0], ["Fe", "6c", 0.1233, 0.8767, 0.1716], ["Fe", "6c", 0.4552, 0.5448, 0.4983], ["C", "6c", 0.1845, 0.8155, 0.7754]], "relaxed_in": "r²SCAN", "starting_structure": "a calculated one from the Materials Project", "slab": {"atoms": 60, "thickness_A": 10.8, "surface_cell": {"a": 6.84, "b": 8.19, "gamma": 65.3}}}, "ground_state": {"method": "r²SCAN", "program": "dft", "energy_above_hull_meV_per_atom": 200, "magnetic_order": "ferromagnetic"}, "notes_on_the_results": {"notes": ["The remaining notes are on the crystal's structure and ground state.", "Another structure of this formula, one from the Materials Project in space group Pnma, lies 11 meV per atom below the crystal."]}, "run_times": {"this_property": ["The learned potential PET-OMat, first guess at the structure, which DFT may not use (20 atoms): 9 s on 4 vCPUs (Intel Xeon).", "The learned potential PET-OMat, screening and relaxations of candidate slabs, 5 runs: from 32 s (at most 96 atoms, 1 face) to 2.2 min (at most 96 atoms, 5 faces) on 16 vCPUs, summing to 7.3 min.", "r²SCAN relaxation in a fixed cell, 3 runs (spin-polarised, cell with vacuum, 6 steps): from 98 s (40 atoms, 48 k-points) to 6.5 min (60 atoms, 36 k-points) on 16 vCPUs, summing to 10 min.", "r²SCAN single point, 3 runs (spin-polarised, cell with vacuum): from 2.4 min to 4.8 min (both of those: 60 atoms, 64 k-points) on 16 vCPUs, summing to 10 min.", "r²SCAN single point, 2 runs (20 atoms, spin-polarised): 26 s (960 k-points) and 1.7 min (1,056 k-points) on 16 vCPUs (AMD EPYC).", "r²SCAN single point (20 atoms, 1,216 k-points, spin-polarised): 8 s on one H100 GPU.", "Together these used 8.0 vCPU-hours and 8 s of an H100.", "These runs were for 3 cuts of its faces together."]}}